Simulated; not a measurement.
{"formula": "Hf6MnTe2", "space_group": "P-62m", "property": "orbital make-up of the electronic states", "method": {"name": "r²SCAN, with Löwdin's projections of the states", "program": "our DFT code", "known_error": "In our tests on 61 crystals, our DFT code and VASP agreed within 0.05 eV on a centre and 1 point on a share nine times in ten, but another choice of orbitals often changes a share by 10 to 60% of itself, and typically moves a centre by 0.1 eV, or by 0.3 for an early metal's d and 0.7 for a metal's p."}, "notes": ["Our DFT code projects the states on free atoms' orbitals, made orthogonal by Löwdin's method, and our own script averages over energy, so counts and shares are approximate.", "A shell's centre is the mean energy of the middle 80% of its filled states, over all its element's atoms, and its marks are the means around their 10% and 90% points. Its count includes its share of the bonds, so a formally empty shell has one too.", "Energies are from the Fermi level, and states are counted down to −12 eV, or −17 for Hf 5d, Te 5s and Te 5p. A shell may have gaps between its marks, so its centre is a mean and needn't be a level. Weight in a distant band can pull a mark far out, and the centre too.", "Densities of states are of both spins, and are converged to about 5%, except beside narrow peaks and in dips. Those at the Fermi level are averaged over about 0.1 eV, so beside a steep edge they take in its tail.", "The rest of the states lies in shells that aren't named, such as most elements' outer s, or in no orbital, as between the atoms. Most metals' empty p shells aren't projected on, so their neighbours' counts and shares take in part of that weight.", "These states are calculated without spin–orbit coupling, which would split Hf 5d and Te 5p.", "The remaining notes are on the crystal's structure and ground state.", "r²SCAN can give a metal moments that are too large, or that the real one lacks, and can choose the wrong order."], "values": {"filled_shells": {"Hf 5d": {"electrons_per_atom": 3.2, "centre_eV": -2.2, "lower_mark_eV": -6.0, "upper_mark_eV": -0.5}, "Mn 3d": {"electrons_per_atom": 5.8, "centre_eV": -2.31, "lower_mark_eV": -3.2, "upper_mark_eV": -0.7}, "Te 5s": {"electrons_per_atom": 1.5, "centre_eV": -13.6, "lower_mark_eV": -14.2, "upper_mark_eV": -10.8}, "Te 5p": {"electrons_per_atom": 4.1, "centre_eV": -5.51, "lower_mark_eV": -7.1, "upper_mark_eV": -2.9}}, "states_at_the_fermi_level_per_eV_per_atom": 0.49, "mean_states_per_eV_per_atom_in_ranges_from_the_fermi_level": {"−1.5 to 0 eV": 0.76, "−0.3 to 0 eV": 0.55, "0 to 0.3 eV": 0.68, "0 to 1.5 eV": 0.81}, "shares_at_the_fermi_level_percent": {"Hf 5d": 78, "Mn 3d": 12, "Te 5p": 2, "the rest": 8}, "states_at_the_fermi_level_per_eV_per_atom_of_its_element": {"Hf 5d": 0.58, "Mn 3d": 0.52, "Te 5s": 0.009, "Te 5p": 0.039}}, "structure": {"cell": {"a": 7.687, "c": 3.632}, "sites": [["Hf", "3f", 0.4013, 0, 0], ["Hf", "3g", 0.7595, 0, 0.5], ["Mn", "1a", 0, 0, 0], ["Te", "2d", "1/3", "2/3", 0.5]], "relaxed_in": "r²SCAN", "starting_structure": "a calculated one from the Open Quantum Materials Database"}, "ground_state": {"method": "r²SCAN", "program": "our DFT code", "energy_above_hull_meV_per_atom": 35, "magnetic_order": "ferromagnetic"}, "notes_on_the_results": {"notes": ["Within 1.5 eV of the Fermi level the density of states, per eV and atom and averaged over about 0.1 eV, is highest (1.02) at +1.35 eV. Within 1.5 eV of the Fermi level it is lowest (0.48) at −0.05 eV."]}, "run_times": {"this_property": ["Our DFT code, r²SCAN single point with density of states, 2 runs (9 atoms, 1,800-point k-mesh for the density of states, spin-polarised): 64 s (360 k-points) and 3.5 min (960 k-points) on 16 vCPUs."]}}